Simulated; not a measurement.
{"material": "YZn3", "space_group": "Pnma (62)", "method": "Plane-wave PAW DFT in our DFT code, on a perfect, fully ordered crystal, which may really be disordered, or stable only at another pressure or temperature. The main method, r²SCAN, relaxed it at 0 K within its space group, and searched its primitive cell for a lower electronic or magnetic state. Its Fermi surface is in r²SCAN, PBEsol, LAK (the meta-GGA of Lebeda, Aschebrock and Kümmel), HSE06 and r²SCAN with spin–orbit coupling, all from that structure and any moments, with no further search. Spin–orbit coupling is left out unless it's named. The interpolated bands were cut into sheets at a row of energies, for a thermal mean at 295 K, and Chambers's formula was summed over the electrons' semiclassical orbits on them, without magnetic breakdown. Except in any section on phonons, the scattering isn't calculated. Every state is assumed to have either the same mean free path λ or the same relaxation time, whose size then cancels from the weak-field Hall coefficient. In r²SCAN, PBEsol, LAK, HSE06 and r²SCAN with spin–orbit coupling the sheets are the program's coarser ones, since the run with the usual ones failed. The Hall tensors for assumed scattering in r²SCAN, PBEsol, LAK, HSE06 and r²SCAN with spin–orbit coupling, at 295 K, and any bands' parts of them, come instead from further runs, in which our own code summed the weak-field limit of Chambers's formula over the sheets' triangles, with no orbits. Those sheets were cut at the usual accuracy, though in r²SCAN, PBEsol, LAK, HSE06 and r²SCAN with spin–orbit coupling without the program's optional refinement.", "definitions": "The Hall tensor R is that of E = (R B) × J, and is negative for electrons. Its mean is a third of its trace. The Hall density is 1/|eR|, from that mean, and counts the carriers only for a single round pocket. ρλ is the resistivity times an equal path, and its mean is that of the mean conductivity. The Hall mobility is the size of the mean R over the mean resistivity, so in an anisotropic metal it mixes directions. It's left out where the anisotropy is extreme, or puts it above the mobility for every choice of axes. The ballistic conductance is per area of the named plane. x lies along a, y in the plane of a and b, and z at right angles to both.", "tests": "Our tests, as shares of a Hall tensor's largest component (or of 0.5e-10 m³/C, if that is more), for assumed scattering: in the main method, finer meshes and sheets moved about 4,000 metals' tensors at 0 K by a median 0.3%, about one in 100 by over 10%, and the worst by 56%. Our own sum over the triangles stands in for the orbits where the usual sheets failed, where ρλ differs over tenfold between directions, or where the tensors at 0 and 295 K lie very far apart. In PBEsol, VASP with BoltzTraP2 repeated 131 cells of up to 8 atoms within a median 2.5% for equal paths and 5% for equal times, though a tenth were over about 20% off, and the worst 73%. The finer settings moved the mean transverse magnetoresistance at 100 T nm by a median 0.3% of itself and up to 20%, where it's over 0.001%. HSE06's k-mesh is twice as coarse as the others', and neither it nor the phonons' meshes were tested.", "lab_check": "Our Hall coefficients missed their lab check, which was fixed beforehand for equal paths. In 15 nonmagnetic compounds at room temperature, two of them silicides and none an aluminide, the main method's differed from the measured ones by a median 59%, with one sign wrong, and 5 of 14 elements' signs were wrong too. For equal times the compounds' differed by 57%, with no sign wrong. With the phonons' own scattering they differed by 39%, with no sign wrong, in the 14 that gave a value. Most of the measurements are of films or were read off figures, and three doubtful ones were left out. Other studies of three of our worst misses, which we looked for only afterwards, differ from those used by up to tenfold and lie nearer to ours, so these figures may overstate our errors up to twofold.", "series": ["The Y–Zn system: Hall coefficients"], "doubts": ["Some of these results are doubtful; see the notes after them."], "with_the_phonons'_scattering": "Its phonons weren't calculated, so its stability is unchecked too.", "Hall_coefficient_at_295_K_for_assumed_scattering_1e-10_m3_C": {"r²SCAN": {"equal_mean_free_paths": {"field along a": 2.17, "field along b": 1.86, "field along c": 5.84, "mean": 3.29}, "equal_relaxation_times": {"field along a": 5.52, "field along b": 1.12, "field along c": 4.84, "mean": 3.83}}, "PBEsol": {"equal_mean_free_paths": {"field along a": 2.02, "field along b": 2.08, "field along c": 5.56, "mean": 3.22}, "equal_relaxation_times": {"field along a": 5.12, "field along b": 1.43, "field along c": 4.71, "mean": 3.75}}, "LAK": {"equal_mean_free_paths": {"field along a": 2.2, "field along b": 1.4, "field along c": 5.98, "mean": 3.19}, "equal_relaxation_times": {"field along a": 5.64, "field along b": 0.841, "field along c": 4.71, "mean": 3.73}}, "HSE06": {"equal_mean_free_paths": {"field along a": 2.16, "field along b": 0.614, "field along c": 5.68, "mean": 2.82}, "equal_relaxation_times": {"field along a": 5.67, "field along b": 0.375, "field along c": 4.76, "mean": 3.6}}, "r²SCAN with spin–orbit coupling": {"equal_mean_free_paths": {"field along a": 2.1, "field along b": 1.93, "field along c": 5.81, "mean": 3.28}, "equal_relaxation_times": {"field along a": 5.29, "field along b": 1.06, "field along c": 4.79, "mean": 3.71}}}, "its_mean_for_equal_paths": {"sign": "All 5 methods with a value have it positive, though they share that assumption.", "range_across_methods_1e-10_m3_C": 0.47, "as_percent_of_their_mean_size": 15.0}, "from_that_mean": {"r²SCAN": {"sign": "as of holes", "Hall_density_1e22_per_cm3": 1.9, "Hall_density_per_atom": 0.342, "Hall_mobility_for_each_nm_of_path_cm2_V_s": 1.89}, "PBEsol": {"sign": "as of holes", "Hall_density_1e22_per_cm3": 1.94, "Hall_density_per_atom": 0.35, "Hall_mobility_for_each_nm_of_path_cm2_V_s": 1.85}, "LAK": {"sign": "as of holes", "Hall_density_1e22_per_cm3": 1.95, "Hall_density_per_atom": 0.352, "Hall_mobility_for_each_nm_of_path_cm2_V_s": 1.83}, "HSE06": {"sign": "as of holes", "Hall_density_1e22_per_cm3": 2.21, "Hall_density_per_atom": 0.399, "Hall_mobility_for_each_nm_of_path_cm2_V_s": 1.6}, "r²SCAN with spin–orbit coupling": {"sign": "as of holes", "Hall_density_1e22_per_cm3": 1.9, "Hall_density_per_atom": 0.343, "Hall_mobility_for_each_nm_of_path_cm2_V_s": 1.87}}, "by_band_in_r²SCAN_for_equal_paths": {"about": "The bands near the Fermi level, upwards in energy, but for those with next to no part. Two that a screw axis sticks together on a face of the zone count as one.", "bands": [{"percent_of_the_conductivity": 9.5, "part_of_the_mean_Hall_coefficient_1e-10_m3_C": 1.67}, {"percent_of_the_conductivity": 55.0, "part_of_the_mean_Hall_coefficient_1e-10_m3_C": 2.3}, {"percent_of_the_conductivity": 35.5, "part_of_the_mean_Hall_coefficient_1e-10_m3_C": -0.685}]}, "magnetoresistance": {"about": "The rise of the resistivity in a field, in % and to no finer than 0.001, for equal paths. It depends only on the field times the path. A mean is over fields and currents along x, y and z. These values have no lab check.", "transverse_mean": {"r²SCAN": {"100 T nm": 2.3, "1000 T nm": 52.0}, "PBEsol": {"100 T nm": 2.2, "1000 T nm": 51.0}, "LAK": {"100 T nm": 2.3, "1000 T nm": 51.0}, "HSE06": {"100 T nm": 2.0, "1000 T nm": 49.0}, "r²SCAN with spin–orbit coupling": {"100 T nm": 4.3, "1000 T nm": 75.0}}, "longitudinal_mean": {"r²SCAN": {"100 T nm": 0.78, "1000 T nm": 14.0}, "PBEsol": {"100 T nm": 0.77, "1000 T nm": 14.0}, "LAK": {"100 T nm": 0.76, "1000 T nm": 13.0}, "HSE06": {"100 T nm": 0.69, "1000 T nm": 14.0}, "r²SCAN with spin–orbit coupling": {"100 T nm": 0.73, "1000 T nm": 9.7}}, "in_r²SCAN_at_100_T_nm": {"field along x": {"current along x": 0.84, "current along y": 0.61, "current along z": 3.1}, "field along y": {"current along x": 3.1, "current along y": 0.52, "current along z": 2.8}, "field along z": {"current along x": 3.4, "current along y": 0.91, "current along z": 0.97}}}, "Fermi_surface": {"r²SCAN": {"rho_lambda_1e-16_ohm_m2": {"along a": 16.5, "along b": 14.2, "along c": 24.4, "mean": 17.4}, "mean_speed_1e5_m_s": 5.08, "ballistic_conductance_1e15_S_m2": {"(001)": 0.322, "(100)": 0.426, "(010)": 0.488, "(110)": 0.472, "(101)": 0.431, "(011)": 0.473, "(111)": 0.465}}, "PBEsol": {"rho_lambda_1e-16_ohm_m2": {"along a": 17.0, "along b": 14.2, "along c": 23.1, "mean": 17.4}, "mean_speed_1e5_m_s": 4.61, "ballistic_conductance_1e15_S_m2": {"(001)": 0.335, "(100)": 0.417, "(010)": 0.487, "(110)": 0.468, "(101)": 0.428, "(011)": 0.474, "(111)": 0.463}}, "LAK": {"rho_lambda_1e-16_ohm_m2": {"along a": 16.2, "along b": 14.3, "along c": 24.8, "mean": 17.4}, "mean_speed_1e5_m_s": 5.23, "ballistic_conductance_1e15_S_m2": {"(001)": 0.318, "(100)": 0.431, "(010)": 0.484, "(110)": 0.47, "(101)": 0.435, "(011)": 0.47, "(111)": 0.463}}, "HSE06": {"rho_lambda_1e-16_ohm_m2": {"along a": 16.8, "along b": 14.3, "along c": 24.7, "mean": 17.7}, "mean_speed_1e5_m_s": 5.81, "ballistic_conductance_1e15_S_m2": {"(001)": 0.318, "(100)": 0.418, "(010)": 0.483, "(110)": 0.466, "(101)": 0.426, "(011)": 0.469, "(111)": 0.459}}, "r²SCAN with spin–orbit coupling": {"rho_lambda_1e-16_ohm_m2": {"along a": 16.6, "along b": 14.1, "along c": 24.7, "mean": 17.5}, "mean_speed_1e5_m_s": 5.06, "ballistic_conductance_1e15_S_m2": {"(001)": 0.318, "(100)": 0.422, "(010)": 0.486, "(110)": 0.471, "(101)": 0.429, "(011)": 0.473, "(111)": 0.464}}}, "at_0_K": {"Hall_coefficient_1e-10_m3_C": {"r²SCAN": {"equal_mean_free_paths": {"field along a": 2.04, "field along b": 1.67, "field along c": 5.93, "mean": 3.21}, "equal_relaxation_times": {"field along a": 5.49, "field along b": 0.488, "field along c": 4.71, "mean": 3.56}}}, "largest_change_of_a_component_with_finer_meshes_and_sheets_in_r²SCAN": {"equal_mean_free_paths": {"1e-10_m3_C": 0.012, "percent_of_the_largest_component": 0.2}, "equal_relaxation_times": {"1e-10_m3_C": 0.008, "percent_of_the_largest_component": 0.2}}}, "copper_calculated_likewise": {"Hall_coefficient_at_295_K_1e-10_m3_C": {"with_the_phonons'_scattering": {"r²SCAN": -0.399, "PBEsol": -0.389, "RPBE": -0.477}, "equal_mean_free_paths": {"r²SCAN": -0.357, "PBEsol": -0.358, "LAK": -0.35, "HSE06": -0.375}, "equal_relaxation_times": {"r²SCAN": -0.452, "PBEsol": -0.453, "LAK": -0.444, "HSE06": -0.472}}, "transverse_magnetoresistance_at_100_T_nm_percent": {"r²SCAN": 0.027, "PBEsol": 0.027, "LAK": 0.027, "HSE06": 0.028}}, "structure_in_r²SCAN": {"conventional_cell": {"lengths_A": [6.6343, 4.344, 10.0117], "angles_deg": [90.0, 90.0, 90.0]}, "primitive_vectors_A": [[6.6343, 0.0, 0.0], [0.0, 4.344, 0.0], [0.0, 0.0, 10.0117]], "fractional_sites": [["Y", 0.2204, 0.25, 0.1597], ["Y", 0.2796, 0.75, 0.6597], ["Y", 0.7796, 0.75, 0.8403], ["Y", 0.7204, 0.25, 0.3403], ["Zn", 0.0845, 0.25, 0.8539], ["Zn", 0.4155, 0.75, 0.3539], ["Zn", 0.9155, 0.75, 0.1461], ["Zn", 0.5845, 0.25, 0.6461], ["Zn", 0.2756, 0.25, 0.4548], ["Zn", 0.2244, 0.75, 0.9548], ["Zn", 0.7244, 0.75, 0.5452], ["Zn", 0.7756, 0.25, 0.0452], ["Zn", 0.4625, 0.25, 0.8931], ["Zn", 0.0375, 0.75, 0.3931], ["Zn", 0.5375, 0.75, 0.1069], ["Zn", 0.9625, 0.25, 0.6069]]}, "notes_on_the_results": {"doubts": ["In HSE06 the program warned of a possible lower state, with a gap or unpaired spins, though true metals can get that warning too. None was searched for."]}, "run_times": ["r²SCAN relaxation of the crystal, with a search for lower electronic states, in our DFT code (16 atoms): 333 s on 32 vCPUs (AMD EPYC).", "r²SCAN Fermi sheets at 295 K, with their orbits in a magnetic field, in our DFT code, in which at least one calculation stopped for want of memory: 441 s on 16 vCPUs (Intel Xeon).", "r²SCAN Fermi sheets at 295 K, with their orbits in a magnetic field, in our DFT code (16 atoms): 118 s on 16 vCPUs (Intel Xeon).", "r²SCAN Fermi sheets at 0 K, with their orbits in a magnetic field, in our DFT code, 2 runs (16 atoms): 175 to 223 s each on 16 vCPUs (AMD EPYC 9755, Intel Xeon).", "PBEsol Fermi sheets at 295 K, with their orbits in a magnetic field, in our DFT code, in which at least one calculation stopped for want of memory: 279 s on 16 vCPUs (AMD EPYC).", "PBEsol Fermi sheets at 295 K, with their orbits in a magnetic field, in our DFT code (16 atoms): 59 s on 16 vCPUs (AMD EPYC).", "LAK Fermi sheets at 295 K, with their orbits in a magnetic field, in our DFT code, in which at least one calculation stopped for want of memory: 176 s on 16 vCPUs (AMD EPYC).", "LAK Fermi sheets at 295 K, with their orbits in a magnetic field, in our DFT code (16 atoms): 60 s on 16 vCPUs (AMD EPYC).", "HSE06 Fermi sheets at 295 K, with their orbits in a magnetic field, in our DFT code, in which at least one calculation stopped for want of memory: 282 s on 16 vCPUs (AMD EPYC).", "HSE06 Fermi sheets at 295 K, with their orbits in a magnetic field, in our DFT code (16 atoms): 158 s on 16 vCPUs (Intel Xeon).", "r²SCAN with spin–orbit coupling Fermi sheets at 295 K, with their orbits in a magnetic field, in our DFT code, in which at least one calculation stopped for want of memory: 666 s on 16 vCPUs (AMD EPYC).", "r²SCAN with spin–orbit coupling Fermi sheets at 295 K, with their orbits in a magnetic field, in our DFT code (16 atoms): 327 s on 16 vCPUs (AMD EPYC).", "r²SCAN Fermi sheets at 295 K, for the sum over their triangles, in our DFT code (16 atoms): 85 s on 16 vCPUs (Intel Xeon).", "PBEsol Fermi sheets at 295 K, for the sum over their triangles, in our DFT code (16 atoms): 103 s on 16 vCPUs (AMD EPYC).", "LAK Fermi sheets at 295 K, for the sum over their triangles, in our DFT code (16 atoms): 52 s on 16 vCPUs (AMD EPYC).", "HSE06 Fermi sheets at 295 K, for the sum over their triangles, in our DFT code (16 atoms): 131 s on 16 vCPUs (AMD EPYC).", "r²SCAN with spin–orbit coupling Fermi sheets at 295 K, for the sum over their triangles, in our DFT code, in which at least one calculation stopped for want of memory: 248 s on 16 vCPUs (AMD EPYC).", "r²SCAN with spin–orbit coupling Fermi sheets at 295 K, for the sum over their triangles, in our DFT code (16 atoms): 261 s on 32 vCPUs (Intel Xeon)."]}